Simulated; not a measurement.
{"formula": "CaCr2(P2O7)2", "space_group": "P1", "property": "magnetic ordering temperature, exchange couplings and magnons", "method": {"name": "r²SCAN+U (U = 1 eV on Cr) fit to collinear orders' energies, with a classical Monte Carlo", "program": "The DFT code and UppASD 6.0.2", "known_error": "On oxides and fluorides with a U it was mostly too low, and came within a quarter of the measured ordering temperature for 7 of 9 in our first test but only 1 of 11 in a second, where it gave 0.1 to 2 times the measured one, and it was far too high for a ferromagnetic iodide."}, "notes": ["The couplings are from the energies of collinear orders, with the relaxed crystal held. 26 runs were made, in cells of up to 42 atoms. The k-meshes have 18 to 48 points.", "The magnons are from linear spin-wave theory without anisotropy.", "The Curie–Weiss temperature is much rougher than an ordering temperature, and can have the wrong sign where couplings compete.", "A coupling's neighbours are the number of such pairs that an atom of its first site has, on average.", "With the same couplings, quantum spins S would have mean-field and Curie–Weiss temperatures (S + 1)/S times as large as these classical ones.", "With a U the couplings and magnons may still be too strong. Classical spins order too low, which can hide that in the temperature.", "An element's sites are numbered as they come in the structure.", "The remaining notes are on the crystal's structure and ground state.", "In our tests on oxides, the gap in r²SCAN with a U missed measured ones by 0.5 eV on average, and was about as often too wide as too narrow.", "r²SCAN+U can choose the wrong magnetic order, or give one to a crystal that really has none."], "caution": "Some of these results are doubtful; see the notes after them.", "structure": {"cell": {"a": 6.276, "b": 6.311, "c": 6.923, "alpha": 65.06, "beta": 86.52, "gamma": 82.13}, "sites": [["Ca", "1a", -0.0132, -0.0024, 0.007], ["Cr", "1a", 0.5365, 0.5625, 0.1254], ["Cr", "1a", 0.8247, 0.7178, 0.7015], ["P", "1a", 0.0526, 0.4327, 0.1634], ["P", "1a", 0.3067, 0.8494, 0.6784], ["P", "1a", 0.5683, 0.9853, 0.2702], ["P", "1a", 0.7821, 0.2998, 0.5644], ["O", "1a", 0.1252, 0.2426, 0.0958], ["O", "1a", 0.1362, 0.7017, 0.675], ["O", "1a", 0.2184, 0.5948, 0.1492], ["O", "1a", 0.2342, 0.033, 0.7561], ["O", "1a", 0.3848, 0.9749, 0.4373], ["O", "1a", 0.513, 0.6886, 0.7988], ["O", "1a", 0.5148, 0.8768, 0.1243], ["O", "1a", 0.5833, 0.4259, 0.4327], ["O", "1a", 0.5988, 0.241, 0.1379], ["O", "1a", 0.7781, 0.8514, 0.3924], ["O", "1a", 0.7819, 0.0361, 0.6988], ["O", "1a", 0.8392, 0.3957, 0.7204], ["O", "1a", 0.8515, 0.6028, 0.0351], ["O", "1a", 0.9791, 0.325, 0.4032]], "relaxed_in": "r²SCAN+U (U = 1 eV on Cr)", "starting_structure": "a calculated one from the Alexandria database"}, "values": {"neel_temperature_K": 9.6, "mean_field_temperature_K": 17, "curie_weiss_temperature_K": 8.9, "model_keeps_the_order": true, "magnon_bandwidth_meV": 4.5, "fastest_magnon_speed_km_per_s": 0.63, "slowest_magnon_speed_km_per_s": 0.26, "mean_spins_with_what_they_induce_μB": {"Cr1": 3.0, "Cr2": 3.0}, "chief_couplings": [{"pair": "Cr1–Cr2", "distance_Å": 3.2, "neighbours": 1, "spins": "parallel", "J_meV": 1.86}, {"pair": "Cr1–Cr2", "distance_Å": 4.98, "neighbours": 1, "spins": "parallel", "J_meV": 0.47}, {"pair": "Cr1–Cr2", "distance_Å": 5.24, "neighbours": 1, "spins": "parallel", "J_meV": 0.45}, {"pair": "Cr1–Cr2", "distance_Å": 5.28, "neighbours": 1, "spins": "opposed", "J_meV": -1.07}, {"pair": "Cr1–Cr2", "distance_Å": 6.06, "neighbours": 1, "spins": "parallel", "J_meV": 0.0}, {"pair": "Cr1–Cr2", "distance_Å": 7.12, "neighbours": 1, "spins": "opposed", "J_meV": -0.06}, {"pair": "Cr1–Cr1", "distance_Å": 6.28, "neighbours": 2, "spins": "parallel", "J_meV": 0.2}, {"pair": "Cr1–Cr1", "distance_Å": 6.31, "neighbours": 2, "spins": "opposed", "J_meV": 0.33}, {"pair": "Cr2–Cr2", "distance_Å": 6.28, "neighbours": 2, "spins": "parallel", "J_meV": 0.33}, {"pair": "Cr2–Cr2", "distance_Å": 6.31, "neighbours": 2, "spins": "opposed", "J_meV": -0.21}, {"pair": "Cr2–Cr2", "distance_Å": 6.92, "neighbours": 2, "spins": "parallel", "J_meV": -0.01}]}, "ground_state": {"method": "r²SCAN+U", "program": "dft", "energy_above_hull_meV_per_atom": 19, "magnetic_order": "antiferromagnetic"}, "notes_on_the_results": {"notes": ["Some of its fitted couplings may be false, so none of these values can be relied on.", "They are fitted to E = −Σ J e·e over pairs of unit vectors, so a positive J favours parallel spins. There are 15 couplings, out to 7.1 Å, which take in those of longer bonds. Of the couplings, 4 are too small to tell from none, and taken as none. The fit misses the energies by 0.00 meV per spin, where those energies span 3.9 meV per spin.", "All of one atom's couplings add up to: Cr1 +3.63, Cr2 +4.97 meV. In such a sum each counts as positive where it favours this order. In the model, parallel spins lie 1.0 meV per spin above this order, with the structure held.", "In the model this order is stable against every small turn, so no spiral, canting or other order lies lower.", "The fit has strong couplings of opposite signs at about 5.2 Å. They may stand in for a longer bond that it lacks, in which case its ordering temperature and magnons may be far off."]}, "run_times": {"this_property": ["r²SCAN+U single point, 26 runs (spin-polarised): from 14 s (21 atoms, 48 k-points) to 41 s (42 atoms, 24 k-points) on 16 vCPUs (AMD EPYC), summing to 11 min.", "UppASD, classical Heisenberg Monte Carlo temperature scan with the model's ground state and spin waves (4 spins and 22 couplings per cell, supercells of some thousands of spins): 16 s on 16 vCPUs (Intel Xeon).", "Together these used 2.9 vCPU-hours."]}}